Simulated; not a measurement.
{"formula": "Sb4(P2Se6)3", "space_group": "P2_1/c", "property": "electric field gradients and quadrupole couplings", "method": {"name": "r²SCAN+rVV10", "program": "dft", "known_error": "In our tests on 74 crystals, 83 quadrupole couplings of various elements lay typically 10% from the measured ones, and within 25% four times in five, though small ones can be far off."}, "notes": ["The gradients are for atoms at rest. Vzz is the tensor's principal value of largest size. A coupling is the size of eQVzz/h, for the isotope's tabulated quadrupole moment Q (Stone, IAEA, INDC(NDS)-0833, 2021). A site's number counts its element's sites in the structure's order.", "Spin–orbit coupling is left out, which can move the gradients at and beside Sb. In our tests it moved some heavy elements' by next to nothing, and Bi's in Bi₂Se₃ by over half.", "The remaining notes are on the crystal's structure and ground state.", "The gap in r²SCAN+rVV10 is typically 20 to 30% too narrow, by our tests."], "caution": "Some of these results are doubtful; see the notes after them.", "values": {"sites": {"Sb1": {"Vzz_1e21_V_per_m2": -8.97, "asymmetry": 0.67, "Vzz_axis": "at 31° to its shortest bond (to Se)", "isotope": "121Sb", "quadrupole_coupling_size_MHz": 118, "highest_NQR_line_MHz": 32.9}, "Sb2": {"Vzz_1e21_V_per_m2": -15.5, "asymmetry": 0.49, "Vzz_axis": "at 46° to its shortest bond (to Se)", "isotope": "121Sb", "quadrupole_coupling_size_MHz": 203, "highest_NQR_line_MHz": 58.5}, "P1": {"Vzz_1e21_V_per_m2": 1.23, "asymmetry": 0.85}, "P2": {"Vzz_1e21_V_per_m2": 1.34, "asymmetry": 0.94}, "P3": {"Vzz_1e21_V_per_m2": -1.95, "asymmetry": 0.62}, "Se1": {"Vzz_1e21_V_per_m2": -40.6, "asymmetry": 0.76}, "Se2": {"Vzz_1e21_V_per_m2": 44.1, "asymmetry": 0.84}, "Se3": {"Vzz_1e21_V_per_m2": 41.2, "asymmetry": 0.36}, "Se4": {"Vzz_1e21_V_per_m2": -40.0, "asymmetry": 0.71}, "Se5": {"Vzz_1e21_V_per_m2": -39.2, "asymmetry": 0.94}, "Se6": {"Vzz_1e21_V_per_m2": 42.9, "asymmetry": 0.43}, "Se7": {"Vzz_1e21_V_per_m2": 44.9, "asymmetry": 0.19}, "Se8": {"Vzz_1e21_V_per_m2": -42.0, "asymmetry": 0.94}, "Se9": {"Vzz_1e21_V_per_m2": -40.9, "asymmetry": 0.75}}}, "structure": {"cell": {"a": 9.553, "b": 7.49, "c": 22.884, "beta": 113.64}, "sites": [["Sb", "4e", 0.0531, 0.0906, 0.343], ["Sb", "4e", 0.3896, 0.2129, 0.6422], ["P", "4e", 0.0752, 0.0704, 0.1439], ["P", "4e", 0.2472, 0.6491, 0.6856], ["P", "4e", 0.4229, 0.5477, 0.9513], ["Se", "4e", 0.1255, 0.1526, 0.0608], ["Se", "4e", 0.1483, 0.0537, 0.8811], ["Se", "4e", 0.1491, 0.2258, 0.7176], ["Se", "4e", 0.1578, 0.6498, 0.1077], ["Se", "4e", 0.1985, 0.5766, 0.9575], ["Se", "4e", 0.2242, 0.7487, 0.2698], ["Se", "4e", 0.4327, 0.1423, 0.3829], ["Se", "4e", 0.4739, 0.5356, 0.7025], ["Se", "4e", 0.4823, 0.1834, 0.053]], "relaxed_in": "r²SCAN+rVV10", "starting_structure": "a calculated one from the Materials Project"}, "ground_state": {"method": "r²SCAN+rVV10", "program": "dft", "energy_above_hull_meV_per_atom": 0, "magnetic_order": "none"}, "notes_on_the_results": {"notes": ["By Löwdin's projections, Sb1's p orbital along the axis of Vzz holds 0.84 electrons, and the two across it 0.78 each on average; Sb2's p orbital along the axis of Vzz holds 0.89 electrons, and the two across it 0.77 each on average. These counts move charge from anions to cations, so they compare only between sites with like neighbours, and to about 0.03 electron. In our tests an imbalance of under 0.2 electron followed the gradient poorly.", "Where the asymmetry is near 1, Vzz's sign and axis say little."]}, "run_times": {"this_property": ["r²SCAN+rVV10 single point with electric field gradients (56 atoms, 32 k-points): 82 s on 16 vCPUs (AMD EPYC).", "r²SCAN+rVV10 single point (56 atoms, 32 k-points): 2.4 min on 16 vCPUs (AMD EPYC).", "Together these used 60 vCPU-minutes."]}}